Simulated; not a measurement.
{"formula": "YAlGeO5", "space_group": "Pbam", "property": "surface energy and band edges", "of": {"face": "(1 0 0)", "termination": "half a plane of Al2O2, with 2 O at 0.77 Å beneath it as cut"}, "method": {"name": "r²SCAN on a slab, with HSE06 for the band edges that are marked so", "program": "dft", "known_error": "In our tests on ten faces, ionisation energies were on average 0.4 eV off in HSE06 and 0.8 in r²SCAN, and up to 1.1 and 1.7 too low (MgO), and seven faces' affinities 0.3 and 0.4 eV off on average, and up to 0.9 and 1.2; the surface energy is untested."}, "notes": ["The band edges are the crystal's own, and leave out the face's states in the gap.", "The cut leaves half of one plane on each side, and a face that ends in a whole plane can have very different values.", "The cut breaks 12.8 Al–O (1.88 to 1.93 Å), 12.8 Y–O (2.40 to 2.48 Å) and 4.3 Ge–O (1.91 Å) bonds per nm², for the two new faces together.", "The slab is bare and stoichiometric. A learned potential (PET-OMat) chose its cut and starting positions, from which r²SCAN relaxed it, with its middle held. A reconstruction may have been missed.", "The remaining notes are on the crystal's structure and ground state.", "The gap in r²SCAN is typically 20 to 30% too narrow, by our tests."], "caution": "Some of these results are doubtful; see the notes after them.", "values": {"surface_energy_J_per_m2": 1.89, "ionisation_energy_eV": 6.51, "electron_affinity_eV": 1.68, "ionisation_energy_hse06_eV": 7.26, "electron_affinity_hse06_eV": 1.31, "gap_at_face_eV": 4.02, "filled_surface_states_above_valence_top_eV": 0.28, "empty_surface_states_below_conduction_bottom_eV": 0.52, "tensile_surface_stress_averaged_over_directions_N_per_m": 2.4, "outer_atoms_move_out_from_slab_middle_A": {"Al": -0.67, "O": -0.09}}, "structure": {"cell": {"a": 7.242, "b": 8.335, "c": 5.611}, "sites": [["Y", "4g", 0.1427, 0.3261, 0], ["Al", "4e", 0, 0, 0.2497], ["Ge", "4h", 0.1194, 0.6441, 0.5], ["O", "4f", 0, 0.5, 0.2861], ["O", "4g", 0.1614, 0.0534, 0], ["O", "4h", 0.1542, 0.0693, 0.5], ["O", "8i", 0.1058, 0.7875, 0.2545]], "relaxed_in": "r²SCAN", "starting_structure": "a calculated one from the Materials Project", "slab": {"atoms": 96, "thickness_A": 21.7, "surface_cell": {"a": 5.61, "b": 8.34, "gamma": 90.0}}}, "ground_state": {"method": "r²SCAN", "program": "dft", "energy_above_hull_meV_per_atom": 0, "magnetic_order": "none"}, "notes_on_the_results": {"notes": ["Relaxing forms new Al–O bonds of 1.90 Å in place of severed ones.", "It moves Al atoms by up to 1.2 Å, so the values are of a face that has rearranged, and may no longer end as it was cut.", "Another cut of this face gives 2.06 J/m²."]}, "run_times": {"this_property": ["The learned potential PET-OMat, first guess at the structure, which DFT may not use (32 atoms): 10 s on 4 vCPUs (AMD EPYC).", "The learned potential PET-OMat, screening and relaxations of candidate slabs, 3 runs (at most 128 atoms): from 4.0 min (1 face) to 12 min (14 faces) on 16 vCPUs, summing to 20 min.", "r²SCAN relaxation in a fixed cell (128 atoms, 4 k-points, cell with vacuum, 6 steps): 71 s on 16 vCPUs (AMD EPYC).", "r²SCAN single point, 2 runs: 23 s (32 atoms, 48 k-points) and 2.4 min (128 atoms, 6 k-points, cell with vacuum) on 4 vCPUs.", "r²SCAN relaxation in a fixed cell, 7 runs (cell with vacuum): from 20 s (64 atoms, 6 k-points, 7 steps) to 1.8 min (192 atoms, 4 k-points, 6 steps) on 16 vCPUs (AMD EPYC), summing to 5.6 min.", "r²SCAN single point, 10 runs (cell with vacuum): from 14 s (64 atoms, 6 k-points) to 90 s (192 atoms, 6 k-points) on 16 vCPUs (AMD EPYC), summing to 5.3 min.", "r²SCAN single point, 3 runs: from 18 s (32 atoms, 36 k-points) to 55 s (64 atoms, 6 k-points, cell with vacuum) on 4 vCPUs (AMD EPYC), summing to 94 s.", "r²SCAN single point with band energies, 4 runs (cell with vacuum): from 72 s (96 atoms, 12 k-points, bands at 29 k-points) to 3.7 min (192 atoms, 6 k-points, bands at 14 k-points) on 16 vCPUs (AMD EPYC), summing to 8.8 min.", "r²SCAN single point with band energies, 2 runs (32 atoms, bands at 1 k-point): 13 s (16 k-points) and 14 s (24 k-points) on 4 vCPUs (AMD EPYC).", "HSE06 single point with band energies (32 atoms, 16 k-points, bands at 1 k-point): 24 s on 16 vCPUs (AMD EPYC).", "HSE06 single point, 4 runs (cell with vacuum): from 69 s (64 atoms, 6 k-points) to 2.1 min (128 atoms, 2 k-points) on 16 vCPUs (AMD EPYC), summing to 6.7 min.", "Together these used 13 vCPU-hours.", "These runs were for 4 cuts of its faces together."]}}